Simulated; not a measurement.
{"formula": "ZnPtTeO6", "space_group": "P-31c", "property": "elastic stiffness", "method": {"name": "r²SCAN, from the stresses under strains of about 1% with the atoms relaxed, at 0 K", "program": "dft", "known_error": "In our tests of r²SCAN on semiconductors and insulators without moments, the bulk modulus was typically 6% from the measured one (167 crystals), and the shear modulus 4%, mostly too high (57)."}, "notes": ["The constants are the independent ones, in Voigt's notation, with x along a and y in the plane of a and b.", "The first three moduli are a polycrystal's, as Hill's means of Reuss's and Voigt's bounds, and they give the sound speeds and the Debye temperature. The hydrostatic bulk modulus is a single crystal's, in the limit of zero pressure. The minimum conductivity is Cahill's estimate of what vibrations alone would carry in the same solid fully disordered, at high temperature, and isn't the crystal's.", "An elastically stable crystal can still have unstable vibrations.", "The values leave out spin–orbit coupling.", "The remaining notes are on the crystal's structure and ground state.", "The gap of an oxide of Zn, Cd, In or tetravalent Sn in r²SCAN is often half the real one."], "values": {"bulk_modulus_GPa": 150, "shear_modulus_GPa": 64.1, "young_modulus_GPa": 168, "poisson_ratio": 0.31, "elastically_stable": true, "elastic_constants_GPa": {"C11": 324, "C12": 139, "C13": 89.4, "C33": 164, "C44": 48.2, "C15": -22.0}, "density_g_per_cm3": 7.91, "hydrostatic_bulk_modulus_GPa": 138, "bulk_modulus_bounds_GPa": [138, 161], "shear_modulus_bounds_GPa": [57.5, 70.8], "universal_anisotropy_index": 1.3, "bulk_over_shear_modulus": 2.33, "young_moduli_along_x_y_z_GPa": [228, 228, 129], "linear_compressibilities_along_x_y_z_per_TPa": [1.24, 1.24, 4.76], "longitudinal_sound_speed_km_per_s": 5.45, "transverse_sound_speed_km_per_s": 2.85, "mean_sound_speed_km_per_s": 3.18, "debye_temperature_K": 423, "minimum_lattice_thermal_conductivity_W_per_m_K": 1.2}, "structure": {"cell": {"a": 5.136, "c": 8.893}, "sites": [["Zn", "2b", 0, 0, 0], ["Pt", "2c", "1/3", "2/3", 0.25], ["Te", "2d", "2/3", "1/3", 0.25], ["O", "12i", 0.0091, 0.3541, 0.6317]], "relaxed_in": "r²SCAN", "starting_structure": "a calculated one from the Alexandria database"}, "ground_state": {"method": "r²SCAN", "program": "dft", "energy_above_hull_meV_per_atom": 9, "magnetic_order": "none"}, "notes_on_the_results": {"notes": ["The remaining notes are on the crystal's structure and ground state.", "The crystal lies 9 meV per atom above another structure of this formula, one built by analogy with a form of NiPtTeO₆, in space group P4_2nm."]}, "run_times": {"this_property": ["r²SCAN relaxation in a fixed cell for the elastic constants, 5 runs (18 atoms, 144 k-points): from 8 s (1 step) to 22 s (5 steps) on 16 vCPUs (AMD EPYC), summing to 85 s."]}}